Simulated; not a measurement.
{"formula": "Li6Np2O7", "space_group": "P-1", "property": "magnetic ground state among collinear orders", "method": {"name": "r²SCAN+U (U = 1 eV on Np)", "program": "dft", "known_error": "Our tests don't give its error for the magnetic order of a compound of Np or Pu, and it can choose the wrong order, or give one to a crystal that really has none."}, "notes": ["The moments are spins alone, and a site's is that within a sphere whose radius is about 0.4 of its atom's shortest bond.", "The values with spin–orbit coupling rest on a further run, with no atom moved and the spins started along c. All the others leave it out. A small change in an actinide's spin doesn't show that the coupling matters little.", "The moments on neptunium are the spins alone, without the orbital moment, which opposes the spin and is usually as large or larger. The real moments on neptunium, and their order, may be quite different, or they may vanish.", "With spin–orbit coupling a gap in r²SCAN+U is usually too narrow, so it needn't be nearer the real one than the gap without."], "caution": "Some of these results are doubtful; see the notes after them.", "values": {"magnetic_order": "antiferromagnetic", "kind_of_order_is_decided_in_this_method": true, "net_moment_μB_per_formula_unit": 0.0, "site_moments_μB": {"Np": [2.54, -2.54]}, "with_spin_orbit": {"sizes_of_spin_moments_μB": {"Np": 2.41}}, "without_it_on_the_same_k_points": {"sizes_of_spin_moments_μB": {"Np": 2.54}}, "list_of_orders": [{"order": "the ground state's order (spins opposed in none of the Np–Np pairs at 3.49 Å, none at 3.56 Å, all at 4.63 Å and none at 5.36 Å)", "energy_meV_per_magnetic_atom": -1.9}, {"order": "spins opposed in none of the Np–Np pairs at 3.49 Å, none at 3.56 Å, all at 4.63 Å and all at 5.36 Å", "energy_meV_per_magnetic_atom": -1.9}, {"order": "spins opposed in all of the Np–Np pairs at 3.49 Å, none at 3.56 Å, all at 4.63 Å and all at 5.36 Å", "energy_meV_per_magnetic_atom": -0.1}, {"order": "spins opposed in all of the Np–Np pairs at 3.49 Å, none at 3.56 Å, all at 4.63 Å and none at 5.36 Å", "energy_meV_per_magnetic_atom": -0.1}, {"order": "parallel spins", "energy_meV_per_magnetic_atom": 0}]}, "structure": {"cell": {"a": 5.978, "b": 5.648, "c": 5.963, "alpha": 67.42, "beta": 86.79, "gamma": 85.54}, "sites": [["Li", "2i", 0.1289, 0.4237, 0.6602], ["Li", "2i", 0.169, 0.2019, 0.1686], ["Li", "2i", 0.5356, 0.7697, 0.5686], ["Np", "2i", 0.33, 0.7443, 0.0575], ["O", "1a", 0, 0, 0], ["O", "2i", 0.175, 0.4285, 0.3399], ["O", "2i", 0.3474, 0.5075, 0.8267], ["O", "2i", 0.4492, -0.0084, 0.2487]], "relaxed_in": "r²SCAN+U (U = 1 eV on Np)", "starting_structure": "a calculated one from the Open Quantum Materials Database"}, "ground_state": {"method": "r²SCAN+U", "program": "dft", "energy_above_hull_meV_per_atom": 34}, "notes_on_the_results": {"notes": ["By their coarse meshes of k-points, the list's energies can be several meV off.", "The crystal's relaxation moved far from the starting structure.", "Spins are parallel out to 3.56 Å, and opposed in all of the Np–Np pairs at 4.63 Å and in all at 5.21 Å. The spins form alternating (102) layers, 2.5 Å apart. The pairs that O bridges at over 140° are Np–O–Np at 4.63 Å (180°), all opposed.", "This is the lowest state found from 22 collinear starts. The list's distances and energies, per Np, are from rougher runs with fewer k-points, on the structure relaxed from parallel spins. With the full k-points, and relaxed only where that promised a gain, this state lies 1.8 meV per Np below parallel spins. Relaxing this order promised next to no gain, so its structure is the one to which the parallel start relaxed. The list leaves out further states, from +0.1 up.", "The electrons with a U may settle in several states, and this is the lowest that a search found in this cell."]}}